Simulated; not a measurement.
{"formula": "Sr2Mg3Zn6", "space_group": "Cmmm", "property": "optical response and colour of a metal", "method": {"name": "r²SCAN", "program": "dft", "known_error": "In our tests on 21 metals, its reflectance near 633 nm missed the measured one by 4 percentage points in the median, but by 19 to 28 in copper, TiN and AuAl₂, and in an earlier test by 38 in VN."}, "notes": ["The spectrum is that of independent particles, without local fields or spin–orbit coupling. The free electrons' damping isn't calculated, but taken as 0.1 eV. The transitions between bands are smeared by 0.1 eV, and their lifetimes, which would smooth peaks and dips, are left out.", "A reflectance is a flat surface's at normal incidence, and the colour is that of its mirror reflection in daylight. They and ε are means over polarisations. The film is free-standing and has that mean ε, and the sunlight is AM1.5G. The sphere is far smaller than the wavelength, and a value for a range is a mean over photon energy.", "The lowest plasmon is taken as the first energy at which ε₁ rises through zero with an ε₂ under 2, or under 5 if that zero is sharp. The strongest peak of energy loss can lie far higher. Over 8 eV ε₁ often grazes zero, so the plasmon can be many eV wide, and another zero could have counted. Its energy hasn't been tested against measurement."], "values": {"unscreened_plasma_energy_of_free_electrons_eV": 5.24, "least_unscreened_plasma_energy_over_polarisations_eV": 4.7, "polarisation_of_plasmon_and_onset": "along c", "lowest_plasmon_eV": 10.8, "interband_onset_eV": null, "reflectance_percent": {"450 nm": 66, "550 nm": 70, "633 nm": 75, "650 nm": 76}, "permittivity_at_633_nm": {"ε1": -15, "ε2": 10}, "interband_ε2": {"0.5 eV": 103, "0.75 eV": 55, "1 eV": 36, "1.25 eV": 21, "1.5 eV": 18, "2 eV": 9.5, "3 eV": 5.1, "5 eV": 3.0}, "plasmonic_quality_−ε1/ε2_at_633_nm": 1.5, "colour_CIELAB": {"L*": 87, "a*": 1, "b*": 3, "C*": 4}, "sunlight_absorbed_by_an_opaque_piece_percent": 24, "daylight_through_a_10_nm_film_percent": 36, "width_of_hyperbolic_range_eV": 0.0, "absorption_of_a_small_sphere_in_water_um2_per_um3": {"400 to 700 nm": 23, "700 to 1350 nm": 3.9}, "mean_interband_ε2_from_800_to_2500_nm": 42}, "structure": {"cell": {"a": 9.782, "b": 11.861, "c": 4.467}, "sites": [["Sr", "4i", 0, 0.2113, 0], ["Mg", "2c", 0.5, 0, 0.5], ["Mg", "4g", 0.2925, 0, 0], ["Zn", "4h", 0.1212, 0, 0.5], ["Zn", "8q", 0.2123, 0.3461, 0.5]], "relaxed_in": "r²SCAN", "starting_structure": "a calculated one from the Alexandria database"}, "ground_state": {"method": "r²SCAN", "program": "dft", "energy_above_hull_meV_per_atom": 75, "magnetic_order": "none"}, "notes_on_the_results": {"notes": ["The free electrons' plasma energy is 5.24 eV (4.7 along a, 5.0 along b and 5.9 along c). The plasmon is given for light polarised along c, where the crystal conducts best. With the transitions between bands, the lowest plasmon lies at 10.80 eV, where that polarisation's ε₁ rises through zero and ε₂, with the free electrons' part, is 0.42.", "For light polarised along c, the ε₂ of the transitions between bands is already over 1 at 0.3 eV, the lowest energy that is looked at, so no onset is given. A clear window, in which it stays under 1 just above the plasmon, is looked for only where the plasmon lies under 5 eV.", "At 633 nm, by axis, ε is −18 + 11i along a, −20 + 11i along b and −7.7 + 8.5i along c. Depending on the polarisation, it reflects 79% along a, 82% along b and 64% along c, a contrast of 18 points.", "The absorption of a small sphere of it in water has no strong, clear peak between 0.5 and 5 eV, but rises to 174 μm² per μm³ by 5 eV. The sphere's plasmon needs ε₁ near −3.5 and a small ε₂."]}, "run_times": {"this_property": ["r²SCAN single point with independent-particle optics (11 atoms, 240 k-points, 120-point k-mesh for the optics, 146 bands, k·p interpolation between the k-points): 58 s on 4 vCPUs (AMD EPYC)."]}}